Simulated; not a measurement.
{"formula": "Rb2TiTeO6", "space_group": "R3", "property": "orbital make-up of the electronic states", "method": {"name": "r²SCAN, with Löwdin's projections of the states", "program": "our DFT code", "known_error": "In our tests on 61 crystals, our DFT code and VASP agreed within 0.05 eV on a centre and 1 point on a share nine times in ten, but another choice of orbitals often changes a share by 10 to 60% of itself, and typically moves a centre by 0.1 eV, or by 0.3 for an early metal's d and 0.7 for a metal's p."}, "notes": ["Our DFT code projects the states on free atoms' orbitals, made orthogonal by Löwdin's method, and our own script averages over energy, so counts and shares are approximate.", "A shell's centre is the mean energy of the middle 80% of its filled states, over all its element's atoms, and its marks are the means around their 10% and 90% points. Its count includes its share of the bonds, so a formally empty shell has one too.", "What a shell has below the lowest energy that is counted, as in the 2s bands of N, O and F, is left out, so its count can be short.", "Energies are from the valence-band top, and states are counted down to −12 eV, or −17 for Rb 4p and Te 5s. A shell may have gaps between its marks, so its centre is a mean and needn't be a level. Weight in a distant band can pull a mark far out, and the centre too.", "The shares of the highest filled and the lowest empty state are means over any states that are degenerate with them. Those within 0.3 eV can differ, since a flatter band nearby can outweigh that state.", "The rest of the states lies in shells that aren't named, such as most elements' outer s, or in no orbital, as between the atoms. Most metals' empty p shells aren't projected on, so their neighbours' counts and shares take in part of that weight.", "These states are calculated without spin–orbit coupling, which would split Rb 4p and Te 5p.", "The remaining notes are on the crystal's structure and ground state.", "The gap in r²SCAN is typically 20 to 30% too narrow, by our tests."], "structure": {"cell": {"a": 5.356, "c": 19.239}, "sites": [["Rb", "3a", 0, 0, 0], ["Rb", "3a", 0, 0, 0.2756], ["Ti", "3a", 0, 0, 0.4733], ["Te", "3a", 0, 0, 0.8009], ["O", "9b", 0.0818, 0.3353, 0.4114], ["O", "9b", 0.0808, 0.7382, 0.5276]], "relaxed_in": "r²SCAN", "starting_structure": "a calculated one, made by putting other elements into a structure from the Materials Project or the Crystallography Open Database and relaxing it with the learned potential PET-OMat"}, "values": {"filled_shells": {"Rb 4p": {"electrons_per_atom": 6.0, "centre_eV": -8.69, "lower_mark_eV": -9.4, "upper_mark_eV": -8.0}, "Ti 3d": {"electrons_per_atom": 1.9, "centre_eV": -2.41, "lower_mark_eV": -4.7, "upper_mark_eV": -0.7}, "Te 5s": {"electrons_per_atom": 0.7, "centre_eV": -8.59, "lower_mark_eV": -9.4, "upper_mark_eV": -7.9}, "Te 5p": {"electrons_per_atom": 1.2, "centre_eV": -4.63, "lower_mark_eV": -4.9, "upper_mark_eV": -3.6}, "O 2p": {"electrons_per_atom": 5.0, "centre_eV": -1.74, "lower_mark_eV": -4.8, "upper_mark_eV": -0.3}}, "shares_within_0.3_eV_of_the_valence_band_top_percent": {"O 2p": 96, "Ti 3d": 1, "the rest": 3}, "shares_within_0.3_eV_of_the_conduction_band_bottom_percent": {"Ti 3d": 54, "O 2p": 21, "Te 5s": 17, "the rest": 9}, "shares_of_the_highest_filled_state_percent": {"O 2p": 96, "the rest": 4}, "shares_of_the_lowest_empty_state_percent": {"Ti 3d": 49, "O 2p": 20, "Te 5s": 17, "the rest": 13}}, "ground_state": {"method": "r²SCAN", "program": "our DFT code", "energy_above_hull_meV_per_atom": 9, "magnetic_order": "none"}, "notes_on_the_results": {"notes": ["The highest energy at which Rb 4p holds most of the states is −7.91 eV, and the next band begins 2.95 eV above that."]}, "run_times": {"this_property": ["Our DFT code, r²SCAN single point with density of states (10 atoms, 6×6×6 k-mesh, 12×12×12 k-mesh for the density of states): 18 s on 16 vCPUs (AMD EPYC)."]}}